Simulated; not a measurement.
{"formula": "CuBr", "space_group": "F-43m", "property": "relaxed structure and ground state", "method": {"name": "PBEsol", "program": "VASP 6.6.1", "in_general": "The crystal is relaxed with density functional theory in VASP, a plane-wave PAW code, using PBEsol, a GGA functional, with spin. DFT starts from a learned potential's guess (PET-MAD or PET-OMat) where that lies near the starting structure, and from the starting structure too where the guess goes far. A few collinear magnetic orders are tried wherever a moment survives, and the relaxation keeps the starting symmetry unless such an order lowers it. All this is at 0 K, for perfectly ordered crystals, without zero-point energy, spin–orbit coupling, a Hubbard U or long-range dispersion forces. VASP gives the energies, forces and stresses, and our own optimiser moves the atoms and the cell, with the stress corrected for the finite cutoff."}, "values": {"volume_Å3_per_atom": 21.81, "density_g_per_cm3": 5.46, "formation_energy_eV_per_atom": -0.216, "band_gap_eV": 0.42, "least_direct_gap_eV": 0.42, "magnetic_order": "none"}, "structure": {"cell": {"a": 5.588}, "sites": [["Cu", "4a", 0, 0, 0], ["Br", "4c", 0.25, 0.25, 0.25]], "relaxed_in": "PBEsol", "starting_structure": "a measured one from the Crystallography Open Database", "before_relaxation": {"space_group": "F-43m", "cell": {"a": 5.695}, "sites": [["Cu", "4a", 0, 0, 0], ["Br", "4c", 0.25, 0.25, 0.25]]}}, "measured": ["Measured at an unlisted temperature: a = 5.695 Å (Hull and Keen, Physical Review B, 1994; COD 9013929). The relaxed volume is 5.5% smaller."], "notes_on_the_results": {"notes": ["Relaxed CuBr: space group F-43m, 2 atoms in the primitive cell, 21.81 Å³ per atom, 5.46 g/cm³", "Neighbours: Cu has 4 Br at 2.42 Å [CuBr₄ tetrahedron]. Br has 4 Cu at 2.42 Å. The shortest Cu–Cu distance is 3.95 Å.", "Formation energy: −0.216 eV per atom, from fcc Cu (space group Fm-3m) and solid Br₂ (space group Cmce).", "Magnetism: no moments. No lower state came from starting with parallel or opposed spins.", "Band gap (PBEsol): 0.42 eV, direct, at Γ."]}, "run_times": {"this_calculation": ["VASP, PBEsol single point, 5 runs: from 5 s (2 atoms, 6×6×6 k-mesh, light settings) to 13 s (4 atoms, 108 k-points, spin-polarised, light settings) on 16 vCPUs (AMD EPYC), summing to 40 s.", "The learned potential PET-OMat, finite-difference Hessian to precondition DFT's relaxation (2 atoms): 9 s on 4 vCPUs (AMD EPYC).", "VASP, PBEsol relaxation (2 atoms, 6×6×6 k-mesh, 3 steps): 10 s on 16 vCPUs (AMD EPYC).", "VASP, PBEsol single point with band energies (2 atoms, 432 k-points, bands at 110 k-points): 11 s on 16 vCPUs (AMD EPYC).", "Together these used 17 vCPU-minutes."]}}